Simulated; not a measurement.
{"formula": "K4BaSi3O9", "space_group": "Ama2", "property": "elastic stiffness", "method": {"name": "r²SCAN, from the stresses under small strains with the atoms relaxed, at 0 K", "program": "dft", "known_error": "In our tests of r²SCAN on semiconductors and insulators without moments, the bulk modulus was typically 6% from the measured one (167 crystals), and the shear modulus 4%, mostly too high (57)."}, "notes": ["The remaining notes are on the crystal's structure and ground state.", "The gap in r²SCAN is typically 20 to 30% too narrow, by our tests."], "caution": "Some of these results are doubtful; see the notes after them.", "structure": {"cell": {"a": 11.141, "b": 8.117, "c": 11.974}, "sites": [["K", "4a", 0, 0, 0], ["K", "4a", 0, 0, 0.4725], ["K", "4b", 0.25, 0.0496, 0.6876], ["K", "4b", 0.25, 0.2422, 0.9696], ["Ba", "4b", 0.25, 0.0033, 0.2255], ["Si", "4b", 0.25, 0.2725, 0.4274], ["Si", "8c", 0.0266, 0.3028, 0.246], ["O", "4a", 0, 0, 0.7172], ["O", "4b", 0.25, 0.0814, 0.4619], ["O", "4b", 0.25, 0.4079, 0.5235], ["O", "8c", 0.0856, 0.2248, 0.1362], ["O", "8c", 0.0923, 0.2782, 0.7971], ["O", "8c", 0.132, 0.3065, 0.3452]], "relaxed_in": "r²SCAN", "starting_structure": "a calculated one from the Materials Project"}, "values": {"bulk_modulus_GPa": null, "shear_modulus_GPa": null, "young_modulus_GPa": null, "poisson_ratio": null, "elastically_stable": null, "elastic_constants_GPa": null, "density_g_per_cm3": 3.2}, "ground_state": {"method": "r²SCAN", "program": "dft", "energy_above_hull_meV_per_atom": 0, "magnetic_order": "none"}, "notes_on_the_results": {"notes": ["A strain of about 1% moves atoms by up to 0.20 Å, too far for the stresses to be taken as linear in it, so there are no reliable elastic constants. The crystal is very soft along that motion, or unstable. Atoms of the site K1, counting that element's sites in the structure's order, move furthest, one of them roughly along c, under the strain ε₃ = +1%, ε₆ = −1.5% (x along a and y in the plane of a and b).", "A linear fit to the stresses all the same gives, in GPa, C₁₁ = 120, C₁₂ = 41.6, C₁₃ = 39.1, C₂₂ = 106, C₂₃ = 33.0, C₃₃ = 91.0, C₄₄ = 29.9, C₅₅ = 30.5, C₆₆ = 37.9 (atoms relaxed under strains of about 1%, x along a and y in the plane of a and b). Hill's mean of those gives a bulk modulus of 59.9 GPa and a shear modulus of 33.0 GPa. These numbers may be far off, and don't count as results."]}, "run_times": {"this_property": ["r²SCAN relaxation in a fixed cell for the elastic constants, 6 runs (34 atoms, 48 k-points): from 37 s (6 steps) to 1.8 min (12 steps) on 16 vCPUs (AMD EPYC), summing to 5.7 min."]}}